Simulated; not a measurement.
{"formula": "ScPt6Al", "space_group": "P4/mmm", "property": "plasma frequency and Fermi velocity", "method": {"name": "r²SCAN", "program": "The DFT code and BoltzTraP2 26.3.1", "known_error": "In our tests on 28 metals, its plasma frequencies missed the measured ones by 13% in the median and were mostly too high, most of all in the magnets Fe and FeSn, at 1.7 and 2.6 times the measured."}, "notes": ["BoltzTraP2 interpolated the bands from 1014 irreducible k-points. The sums over the Fermi surface are at 300 K, without spin–orbit coupling. The plasma frequency is Drude's, unscreened. All electrons are taken to have one mean free path λ, which isn't calculated. Correlations that make electrons heavier are left out."], "values": {"plasma_frequency_eV": 4.58, "rms_fermi_velocity_1e5_m_per_s": 4.32, "resistivity_times_mean_free_path_1e-16_ohm_m2": 11.2, "lowest_plasma_frequency_eV": 4.39, "highest_plasma_frequency_eV": 4.67, "resistivity_times_mean_free_path_along_best_axis_1e-16_ohm_m2": 10.8, "resistivity_times_mean_free_path_along_worst_axis_1e-16_ohm_m2": 12.0}, "structure": {"cell": {"a": 3.946, "c": 7.829}, "sites": [["Sc", "1a", 0, 0, 0], ["Pt", "1c", 0.5, 0.5, 0], ["Pt", "1d", 0.5, 0.5, 0.5], ["Pt", "4i", 0, 0.5, 0.2569], ["Al", "1b", 0, 0, 0.5]], "relaxed_in": "r²SCAN", "starting_structure": "a calculated one from the Alexandria database"}, "ground_state": {"method": "r²SCAN", "program": "dft", "energy_above_hull_meV_per_atom": 3, "magnetic_order": "none"}, "notes_on_the_results": {"notes": ["The plasma frequency is 4.67 eV in the ab plane and 4.39 along c, with a root mean square of 4.58. On their own k-mesh, these sums have 0.66 states per eV and atom at the Fermi level.", "The resistivity times λ is 10.8 × 10⁻¹⁶ Ω m² in the ab plane and 12.0 along c, with a harmonic mean of 11.2."]}, "run_times": {"this_property": ["r²SCAN single point with band energies, 2 runs (8 atoms, 384 k-points): 13 s (bands at 72 k-points) and 16 s (bands at 168 k-points) on 4 vCPUs (AMD EPYC).", "r²SCAN single point with band energies, 5 runs (8 atoms, 384 k-points): from 9 s (bands at 405 k-points) to 15 s (bands at 1,014 k-points) on 16 vCPUs (AMD EPYC), summing to 62 s.", "BoltzTraP2, band interpolation and Boltzmann transport, 4 runs (8 atoms, 8 bands): from 8 s (72 irreducible k-points) to 16 s (1,014 irreducible k-points) on 4 vCPUs (AMD EPYC), summing to 41 s.", "Together these used 21 vCPU-minutes."]}}